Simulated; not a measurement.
{"formula": "Cd3P2", "space_group": "P4_2/nmc", "property": "relaxed structure and ground state", "method": {"name": "revPBE", "program": "dft", "in_general": "The crystal is relaxed with density functional theory in a plane-wave PAW code, using revPBE, a GGA functional, with spin. DFT starts from a learned potential's guess (PET-MAD or PET-OMat) where that lies near the starting structure, and from the starting structure too where the guess goes far. A few collinear magnetic orders are tried wherever a moment survives, and the relaxation keeps the starting symmetry unless such an order lowers it. All this is at 0 K, for perfectly ordered crystals, without zero-point energy, spin–orbit coupling, a Hubbard U or long-range dispersion forces.", "caveats": ["This is the tetragonal Cd₃P₂, of the Zn₃P₂ type. It has also been described as cubic."]}, "values": {"volume_Å3_per_atom": 25.17, "density_g_per_cm3": 5.27, "formation_energy_eV_per_atom": -0.091, "band_gap_eV": 0.0, "magnetic_order": "none"}, "structure": {"origin_choice": 2, "cell": {"a": 8.946, "c": 12.578}, "sites": [["Cd", "8g", 0.25, 0.0414, 0.1347], ["Cd", "8g", 0.25, 0.506, 0.4025], ["Cd", "8g", 0.25, 0.5373, 0.8508], ["P", "4c", 0.75, 0.25, 0.0073], ["P", "4d", 0.25, 0.25, 0.4926], ["P", "8f", 0.0075, 0.9925, 0.25]], "relaxed_in": "revPBE", "starting_structure": "a calculated one from the Materials Project", "before_relaxation": {"space_group": "P4_2/nmc", "origin_choice": 2, "cell": {"a": 8.803, "c": 12.35}, "sites": [["Cd", "8g", 0.25, 0.0389, 0.1323], ["Cd", "8g", 0.25, 0.5069, 0.4002], ["Cd", "8g", 0.25, 0.5353, 0.8505], ["P", "4c", 0.75, 0.25, 0.0078], ["P", "4d", 0.25, 0.25, 0.4909], ["P", "8f", 0.0075, 0.9925, 0.25]]}}, "notes_on_the_results": {"notes": ["Relaxed Cd₃P₂: space group P4_2/nmc, 40 atoms in the primitive cell, 25.17 Å³ per atom, 5.27 g/cm³", "Neighbours: Cd1 has 4 P (1 at 2.58, 2 at 2.65 and 1 at 3.16 Å) [CdP₄ tetrahedron, uneven bonds, angles 100 to 120°]. Cd2 has 4 P (1 at 2.55, 1 at 2.56 and 2 at 2.90 Å, the nearest two 123° apart) [CdP₄ tetrahedron, uneven bonds, angles 97 to 123°]. Cd3 has 4 P (1 at 2.61, 2 at 2.66 and 1 at 3.13 Å) [CdP₄ tetrahedron, uneven bonds, angles 98 to 120°]. P1 has 6 Cd (2 at 2.55, 2 at 2.61 and 2 at 3.16 Å). P2 has 6 Cd (2 at 2.56, 2 at 2.58 and 2 at 3.13 Å). P3 has 6 Cd (2 at 2.65, 2 at 2.66 and 2 at 2.90 Å). The shortest Cd–Cd distance is 3.39 Å.", "Formation energy: −0.091 eV per atom, from hcp Cd (space group P6_3/mmc) and black P (space group Cmce; measured enthalpies usually start from red P or else from white P, which lies higher).", "Magnetism: no moments. No lower state came from starting with parallel spins.", "Band gap (revPBE): none, or under 0.05 eV, as the valence and conduction bands touch or nearly do. They are at most 0.01 eV apart, and the search goes no further. The density of states at the Fermi level, averaged over about 0.1 eV, is under 0.02 per eV per atom."]}, "run_times": {"this_calculation": ["The learned potential PET-MAD, first guess at the structure, which DFT may not use (40 atoms): 13 s on 4 vCPUs (AMD EPYC).", "revPBE single point, 2 runs (40 atoms): 16 s (36 k-points, light settings) and 34 s (18 k-points, spin-polarised) on 4 vCPUs (AMD EPYC).", "revPBE single point, 3 runs (40 atoms): from 12 s (36 k-points, spin-polarised, light settings) to 19 s (96 k-points) on 16 vCPUs, summing to 49 s.", "revPBE relaxation (40 atoms, 36 k-points, 6 steps): 19 s on 16 vCPUs (AMD EPYC).", "revPBE single point with band energies, 2 runs (40 atoms, 64 k-points): 17 s (bands at 4 k-points) and 41 s (bands at 45 k-points) on 16 vCPUs (AMD EPYC).", "Together these used 38 vCPU-minutes."]}}